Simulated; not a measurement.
{"formula": "ScHf3Zr3", "space_group": "P6_3/m", "property": "orbital make-up of the electronic states", "method": {"name": "r²SCAN, with Löwdin's projections of the states", "program": "our DFT code", "known_error": "In our tests on 61 crystals, our DFT code and VASP agreed within 0.05 eV on a centre and 1 point on a share nine times in ten, but another choice of orbitals often changes a share by 10 to 60% of itself, and typically moves a centre by 0.1 eV, or by 0.3 for an early metal's d and 0.7 for a metal's p."}, "notes": ["Our DFT code projects the states on free atoms' orbitals, made orthogonal by Löwdin's method, and our own script averages over energy, so counts and shares are approximate.", "A shell's centre is the mean energy of the middle 80% of its filled states, over all its element's atoms, and its marks are the means around their 10% and 90% points. Its count includes its share of the bonds, so a formally empty shell has one too.", "Energies are from the Fermi level, and states are counted down to −17 eV. A shell may have gaps between its marks, so its centre is a mean and needn't be a level. Weight in a distant band can pull a mark far out, and the centre too.", "Densities of states are of both spins, and are converged to about 5%, except beside narrow peaks and in dips. Those at the Fermi level are averaged over about 0.1 eV, so beside a steep edge they take in its tail.", "The rest of the states lies in shells that aren't named, such as most elements' outer s, or in no orbital, as between the atoms. Most metals' empty p shells aren't projected on, so their neighbours' counts and shares take in part of that weight.", "The d shell of Sc is wide enough to take in part of the neighbours' states, so its weight in the filled states and at the Fermi level can be too high.", "These states are calculated without spin–orbit coupling, which would split Hf 5d."], "structure": {"cell": {"a": 8.566, "c": 5.076}, "sites": [["Sc", "2c", "1/3", "2/3", 0.25], ["Hf", "6h", 0.046, 0.2337, 0.25], ["Zr", "6h", 0.4699, 0.3774, 0.25]], "relaxed_in": "r²SCAN", "starting_structure": "a calculated one from the Alexandria database"}, "values": {"filled_shells": {"Sc 3d": {"electrons_per_atom": 1.8, "centre_eV": -1.24, "lower_mark_eV": -2.6, "upper_mark_eV": -0.3}, "Hf 5d": {"electrons_per_atom": 3.0, "centre_eV": -1.57, "lower_mark_eV": -3.1, "upper_mark_eV": -0.4}, "Zr 4d": {"electrons_per_atom": 3.1, "centre_eV": -1.39, "lower_mark_eV": -2.8, "upper_mark_eV": -0.4}}, "states_at_the_fermi_level_per_eV_per_atom": 0.62, "mean_states_per_eV_per_atom_in_ranges_from_the_fermi_level": {"−1.5 to 0 eV": 1.15, "−0.3 to 0 eV": 0.67, "0 to 0.3 eV": 0.66, "0 to 1.5 eV": 1.37}, "shares_at_the_fermi_level_percent": {"Zr 4d": 45, "Hf 5d": 33, "Sc 3d": 10, "the rest": 13}, "states_at_the_fermi_level_per_eV_per_atom_of_its_element": {"Sc 3d": 0.42, "Hf 5d": 0.48, "Zr 4d": 0.65}}, "ground_state": {"method": "r²SCAN", "program": "our DFT code", "energy_above_hull_meV_per_atom": 12, "magnetic_order": "none"}, "notes_on_the_results": {"notes": ["Within 1.5 eV of the Fermi level the density of states, per eV and atom and averaged over about 0.1 eV, is highest (1.84) at +1.30 eV. Within 1.5 eV of the Fermi level it is lowest (0.61) at +0.05 eV."]}, "run_times": {"this_property": ["Our DFT code, r²SCAN single point with density of states (14 atoms, 175 k-points, 1,053-point k-mesh for the density of states): 25 s on 16 vCPUs (AMD EPYC)."]}}